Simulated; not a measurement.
{"formula": "Ba2ZnWO6", "space_group": "Fm-3m", "property": "relaxed structure and ground state", "method": {"name": "rev-vdW-DF2", "program": "VASP 6.6.1", "in_general": "The crystal is relaxed with density functional theory in VASP, a plane-wave PAW code, using rev-vdW-DF2, a nonlocal van der Waals functional, with spin. DFT starts from a learned potential's guess (PET-MAD or PET-OMat) where that lies near the starting structure, and from the starting structure too where the guess goes far. A few collinear magnetic orders are tried wherever a moment survives, and the relaxation keeps the starting symmetry unless such an order lowers it. All this is at 0 K, for perfectly ordered crystals, without zero-point energy, spin–orbit coupling or a Hubbard U. VASP gives the energies, forces and stresses, and our own optimiser moves the atoms and the cell, with the stress corrected for the finite cutoff."}, "structure": {"cell": {"a": 8.137}, "sites": [["Ba", "8c", 0.25, 0.25, 0.25], ["Zn", "4a", 0, 0, 0], ["W", "4b", 0.5, 0.5, 0.5], ["O", "24e", 0.2621, 0, 0]], "relaxed_in": "rev-vdW-DF2", "starting_structure": "a calculated one from the Materials Project", "before_relaxation": {"space_group": "Fm-3m", "cell": {"a": 8.261}, "sites": [["Ba", "8c", 0.25, 0.25, 0.25], ["Zn", "4a", 0, 0, 0], ["W", "4b", 0.5, 0.5, 0.5], ["O", "24e", 0.2623, 0, 0]]}}, "values": {"volume_Å3_per_atom": 13.47, "density_g_per_cm3": 7.64, "formation_energy_eV_per_atom": -2.65, "band_gap_eV": 3.01, "least_direct_gap_eV": 3.12, "magnetic_order": "none"}, "notes_on_the_results": {"notes": ["Relaxed Ba₂ZnWO₆: space group Fm-3m, 10 atoms in the primitive cell, 13.47 Å³ per atom, 7.64 g/cm³", "Neighbours: Ba has 12 O at 2.88 Å [BaO₁₂ cuboctahedron]. Zn has 6 O at 2.13 Å [ZnO₆ octahedron]. W has 6 O at 1.94 Å [WO₆ octahedron]. O has 1 W at 1.94 Å, 1 Zn at 2.13 Å (W–O–Zn 180°) and 4 Ba at 2.88 Å. The shortest Ba–Zn distance is 3.52 Å and Ba–W 3.52 Å.", "Formation energy: −2.650 eV per atom, from bcc Ba (space group Im-3m), hcp Zn (space group P6_3/mmc), bcc W (space group Im-3m) and O₂ molecules.", "Magnetism: no moments survive from a start with parallel spins.", "Band gap (rev-vdW-DF2): 3.01 eV, indirect, from a point near k = (0.44, 0.44, 0.05) to X. The least direct gap is 3.12 eV, at X. Here k is in the reciprocal axes of the conventional cell."]}, "run_times": {"this_calculation": ["VASP, rev-vdW-DF2 single point, 2 runs (10 atoms): 45 s (4×4×4 k-mesh, spin-polarised, light settings) and 58 s (6×6×6 k-mesh) on 16 vCPUs (Intel Xeon).", "The learned potential PET-OMat, finite-difference Hessian to precondition DFT's relaxation (10 atoms): 9 s on 4 vCPUs (AMD EPYC).", "VASP, rev-vdW-DF2 relaxation (10 atoms, 4×4×4 k-mesh, 3 steps): 1.9 min on 16 vCPUs (Intel Xeon).", "VASP, rev-vdW-DF2 single point with band energies (10 atoms, 4×4×4 k-mesh, bands at 73 k-points): 4.9 min on 16 vCPUs (Intel Xeon).", "Together these used 2.3 vCPU-hours."]}}